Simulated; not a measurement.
{"formula": "CsErZnSe3", "space_group": "Cmcm", "property": "relaxed structure and ground state", "method": {"name": "PBEsol", "program": "our DFT code", "in_general": "The crystal is relaxed with density functional theory in our DFT code, a plane-wave PAW code, using PBEsol, a GGA functional, with spin. DFT starts from a learned potential's guess (PET-MAD or PET-OMat) where that lies near the starting structure, and from the starting structure too where the guess goes far. A few collinear magnetic orders are tried wherever a moment survives, and the relaxation keeps the starting symmetry unless such an order lowers it. All this is at 0 K, for perfectly ordered crystals, without zero-point energy, spin–orbit coupling, a Hubbard U or long-range dispersion forces.", "caveats": ["Holding 4f in the core can leave false steps in formation energy against La and Lu, which keep it in the valence. We haven't measured them in PBEsol. A frozen 4f shell overstates the lanthanides' contraction. In our r²SCAN tests against measured cells, insulators' volumes were typically 2% too large with Pr or Nd and 1 to 2% too small with Dy to Tm, against 0.5% too large with Y, La or Lu.", "Our PAW files hold the 4f electrons of Er in the core, as those of a trivalent ion, so its 4f moments and levels are left out unless a method treats that shell by name."]}, "notes": ["Er is calculated as trivalent, with its 4f electrons held in the core, so their moment and levels are left out. Its PAW file is pslibrary's, regenerated by Quantum ESPRESSO 7.5's atomic code with an added f projector that was set by agreement with VASP.", "Holding 4f in the core can leave false steps in formation energy against La and Lu, which keep it in the valence. We haven't measured them in PBEsol. A frozen 4f shell overstates the lanthanides' contraction. In our r²SCAN tests against measured cells, insulators' volumes were typically 2% too large with Pr or Nd and 1 to 2% too small with Dy to Tm, against 0.5% too large with Y, La or Lu."], "values": {"volume_Å3_per_atom": 28.72, "density_g_per_cm3": 5.8, "formation_energy_eV_per_atom": -1.418, "band_gap_eV": 2.07, "least_direct_gap_eV": 2.09, "magnetic_order_without_4f_moments": "none"}, "structure": {"cell": {"a": 4.069, "b": 15.806, "c": 10.718}, "sites": [["Cs", "4c", 0, 0.2561, 0.25], ["Er", "4a", 0, 0, 0], ["Zn", "4c", 0, 0.5376, 0.25], ["Se", "4c", 0, 0.943, 0.25], ["Se", "8f", 0, 0.3826, 0.5574]], "relaxed_in": "PBEsol", "starting_structure": "a measured one from the Crystallography Open Database", "before_relaxation": {"space_group": "Cmcm", "cell": {"a": 4.117, "b": 15.816, "c": 10.857}, "sites": [["Cs", "4c", 0, 0.2589, 0.25], ["Er", "4a", 0, 0, 0], ["Zn", "4c", 0, 0.5405, 0.25], ["Se", "4c", 0, 0.9456, 0.25], ["Se", "8f", 0, 0.3819, 0.5566]]}}, "measured": ["Measured at 153 K: a = 4.117 Å, b = 15.816 Å and c = 10.857 Å (Mitchell et al., Inorganic Chemistry, 2002; COD 4317674). The relaxed volume is 2.5% smaller. In the measured cell, the relaxed fractional coordinates put every atom within 0.05 Å of its measured place."], "notes_on_the_results": {"notes": ["Relaxed CsErZnSe₃: space group Cmcm, 12 atoms in the primitive cell, 28.72 Å³ per atom, 5.80 g/cm³", "Neighbours: Cs has 8 Se (2 at 3.59, 4 at 3.63 and 2 at 3.85 Å). Er has 6 Se (4 at 2.82 and 2 at 2.83 Å) [ErSe₆ octahedron]. Zn has 4 Se (2 at 2.42 and 2 at 2.52 Å) [ZnSe₄ tetrahedron, angles 107 to 117°]. Se1 has 2 Zn at 2.52 Å (107° apart), 2 Er at 2.83 Å and 2 Cs at 3.59 Å. Se2 has 1 Zn at 2.42 Å, 2 Er at 2.82 Å and 3 Cs (2 at 3.63 and 1 at 3.85 Å). The shortest Er–Zn distance is 3.42 Å.", "Formation energy: −1.418 eV per atom, from bcc Cs (space group Im-3m), hcp Er (space group P6_3/mmc), hcp Zn (space group P6_3/mmc) and trigonal Se (space group P3_121).", "Magnetism: no moments survive from a start with parallel spins. Er's 4f moment is left out, since its 4f electrons are held in the core.", "Band gap (PBEsol): 2.07 eV, indirect, from Γ to the zone-boundary point k = (0, 1, 0). The least direct gap is 2.09 eV, at Γ. Here k is in the reciprocal axes of the conventional cell."]}, "run_times": {"this_calculation": ["The learned potential PET-OMat, first guess at the structure, which DFT may not use (12 atoms): 10 s on 4 vCPUs (AMD EPYC).", "Our DFT code, PBEsol single point, 2 runs (12 atoms): 21 s (48 k-points, spin-polarised) and 24 s (120 k-points) on 4 vCPUs (Intel Xeon).", "Our DFT code, PBEsol relaxation (12 atoms, 48 k-points, 7 steps): 82 s on 4 vCPUs (Intel Xeon).", "Our DFT code, PBEsol single point with band energies, 2 runs (12 atoms, 48 k-points): 14 s (bands at 9 k-points) and 44 s (bands at 52 k-points) on 4 vCPUs (Intel Xeon).", "Together these used 13 vCPU-minutes."]}}